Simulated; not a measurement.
{"formula": "CsLuS2", "space_group": "P6_3/mmc", "property": "electronic permittivity and Born charges", "method": {"name": "HSE06 perturbation theory, with the ions held, on the structure from r²SCAN+rVV10", "program": "dft", "known_error": "In our tests of HSE06 on 19 crystals without moments, the electronic permittivity was typically 2% from the measured one, and at worst 35% too low."}, "notes": ["The indices and the reflectance, at normal incidence, hold well below the gap and above the vibrations, and the polarisability is by Clausius and Mossotti's relation. A single permittivity is a mean over directions, and the single index and the reflectance follow from the mean electronic permittivity. The principal indices are listed lowest first, and the birefringence is their spread.", "Tensors have x along a and y in the plane of a and b, and a Born tensor is that of the atom at its site's listed position, with a row for each direction of the field.", "The structure's stability wasn't tested in HSE06.", "The remaining notes are on the crystal's structure and ground state.", "The gap in r²SCAN+rVV10 is typically 20 to 30% too narrow, by our tests."], "structure": {"cell": {"a": 3.97, "c": 15.961}, "sites": [["Cs", "2c", "1/3", "2/3", 0.25], ["Lu", "2a", 0, 0, 0], ["S", "4f", "1/3", "2/3", 0.5902]], "relaxed_in": "r²SCAN+rVV10", "starting_structure": "a calculated one from the Materials Project"}, "values": {"electronic_permittivity": 4.6, "refractive_index": 2.15, "principal_refractive_indices": [2.084, 2.175, 2.175], "birefringence": 0.091, "reflectance_below_the_gap": 0.133, "electronic_polarisability_Å3_per_formula_unit": 14.2, "electronic_permittivity_tensor": [[4.73, 0, 0], [0, 4.73, 0], [0, 0, 4.34]], "born_charges_e": [{"site": "Cs", "mean": 1.46, "tensor": [[1.09, 0, 0], [0, 1.09, 0], [0, 0, 2.19]]}, {"site": "Lu", "mean": 3.31, "tensor": [[3.98, 0, 0], [0, 3.98, 0], [0, 0, 1.97]]}, {"site": "S", "mean": -2.38, "tensor": [[-2.53, 0, 0], [0, -2.53, 0], [0, 0, -2.08]]}]}, "ground_state": {"method": "r²SCAN+rVV10", "program": "dft", "energy_above_hull_meV_per_atom": 0, "magnetic_order": "none"}, "run_times": {"this_property": ["HSE06 single point (8 atoms, 16 k-points): 5 s on 16 vCPUs (AMD EPYC).", "HSE06 DFPT permittivity and Born charges with their ground state (8 atoms, 16 k-points, 128-point k-mesh for the field's response in a reduced basis, 200-point k-mesh for the sum of the electric susceptibility, 9-point k-mesh for the exact exchange in that response): 8.9 min on 32 vCPUs (Intel Xeon).", "Together these used 4.8 vCPU-hours."]}}